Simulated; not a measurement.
{"formula": "ScNb2Mn3", "space_group": "P4/mmm", "property": "electric field gradients and quadrupole couplings", "method": {"name": "r²SCAN", "program": "dft", "known_error": "In our tests on 74 crystals, none a known magnet or with a U, 83 quadrupole couplings lay typically 10% from the measured ones, but small ones can be far off, and in four salts with nearly degenerate d orbitals Fe's Mössbauer splittings were mostly 1.6 to 3 times too large."}, "notes": ["The gradients are for atoms at rest. Vzz is the tensor's principal value of largest size. A coupling is the size of eQVzz/h, for the isotope's tabulated quadrupole moment Q (Stone, IAEA, INDC(NDS)-0833, 2021). A site's number counts its element's sites in the structure's order.", "The gradients are those of the magnetic state, whose order, uneven filling of the orbitals or slight distortion can give a site a gradient or an asymmetry that the structure's symmetry forbids. Where it makes a site's atoms differ, the largest is given. An NQR line leaves out the hyperfine field of that order, which would split it.", "The remaining notes are on the crystal's structure and ground state.", "r²SCAN can give a metal moments that are too large, or that the real one lacks, and can choose the wrong order.", "r²SCAN's large moments on Mn made several metals' volumes over 5% too large in our tests."], "caution": "Some of these results are doubtful; see the notes after them.", "values": {"sites": {"Sc": {"Vzz_1e21_V_per_m2": -4.23, "asymmetry": 0.0, "isotope": "45Sc", "quadrupole_coupling_size_MHz": 22.5, "highest_NQR_line_MHz": 4.82}, "Nb": {"Vzz_1e21_V_per_m2": 4.07, "asymmetry": 0.0, "Vzz_axis": "along c", "isotope": "93Nb", "quadrupole_coupling_size_MHz": 31.5, "highest_NQR_line_MHz": 5.25}, "Mn1": {"Vzz_1e21_V_per_m2": -2.55, "asymmetry": 0.0, "isotope": "55Mn", "quadrupole_coupling_size_MHz": 20.3, "highest_NQR_line_MHz": 6.1}, "Mn2": {"Vzz_1e21_V_per_m2": 0.88, "asymmetry": 0.0, "isotope": "55Mn", "quadrupole_coupling_size_MHz": 7.06, "highest_NQR_line_MHz": 2.12}}}, "structure": {"cell": {"a": 3.276, "c": 9.63}, "sites": [["Sc", "1a", 0, 0, 0], ["Nb", "2g", 0, 0, 0.3359], ["Mn", "1d", 0.5, 0.5, 0.5], ["Mn", "2h", 0.5, 0.5, 0.2047]], "relaxed_in": "r²SCAN", "starting_structure": "a calculated one from the Alexandria database"}, "ground_state": {"method": "r²SCAN", "program": "dft", "energy_above_hull_meV_per_atom": 124, "magnetic_order": "ferrimagnetic"}, "notes_on_the_results": {"notes": ["By Löwdin's projections, Nb's d orbitals hold 4.53 electrons, and dxy + dx²−y² − (dxz + dyz)/2 − dz² is +0.06, with z along the axis of Vzz. These counts move charge from anions to cations, so they compare only between sites with like neighbours, and to about 0.03 electron. A positive imbalance makes Vzz more positive, but uneven p orbitals, which aren't counted, often outweigh it.", "At Sc, Mn1 and Mn2, a coarser mesh of k-points may change the gradient by up to a quarter, or by 0.04 × 10²¹ V/m² where it is small."]}, "run_times": {"this_property": ["r²SCAN single point with electric field gradients, 2 runs (6 atoms, spin-polarised): 32 s (1,800 k-points) and 64 s (3,888 k-points) on 16 vCPUs (Intel Xeon).", "r²SCAN single point (6 atoms, 864 k-points, spin-polarised): 76 s on 4 vCPUs (Intel Xeon).", "Together these used 31 vCPU-minutes."]}}